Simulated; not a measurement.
{"formula": "Na2TbHoS4", "space_group": "P2/m", "property": "relaxed structure and formation energy", "method": {"name": "r²SCAN", "program": "our DFT code", "known_error": "On compounds of trivalent lanthanides with 4f in the core in our tests, it missed measured volumes by 1.5% and five formation enthalpies by 0.1 eV per atom on average. Its competing phases and elements may have used any of our builds. Put on one zero, their energies agreed within 0.13 meV per atom in nine of ten, but about one magnetic run in fifty ended in another state."}, "notes": ["A learned potential took the relaxation's first steps, and DFT finished it. No distortion of lower symmetry was looked for, except any that an order of spins or orbitals brings, so the crystal may be unstable against one.", "The hull is built from a list of measured and predicted phases of these elements, in the same method. Most of those were relaxed by a learned potential and then loosely by DFT, which in a few left the potential's cell as it was.", "A label such as Na1 counts that element's sites, in the structure's order.", "The formation energy is relative to bcc Na, hcp Tb (taken without spin, though weak 5d moments would lower that metal by about 20 meV per atom in r²SCAN with 4f frozen), hcp Ho (taken without spin, though weak 5d moments would lower that metal by about 20 meV per atom in r²SCAN with 4f frozen) and orthorhombic S₈.", "Our list of phases has no other structure of this formula, so none was compared.", "Tb and Ho are calculated as trivalent, with their 4f electrons held in the core, so those moments and levels are left out. Their PAW files are pslibrary's, regenerated with an added f projector that was set by agreement with VASP.", "Holding 4f in the core leaves false steps in formation energy from one lanthanide to the next. The energy above the hull mostly cancels these steps. A frozen 4f shell overstates the lanthanides' contraction. In our r²SCAN tests against measured cells, insulators' volumes were typically 2% too large with Pr or Nd and 1 to 2% too small with Dy to Tm, against 0.5% too large with Y, La or Lu.", "The gap in r²SCAN is usually too narrow, but the 4f levels that are left out, above all Pr's and Tb's, can really lie inside a wide gap, and make the real one narrower still."], "structure": {"cell": {"a": 6.876, "b": 3.97, "c": 7.003, "beta": 109.1}, "sites": [["Na", "1a", 0, 0, 0], ["Na", "1e", 0.5, 0.5, 0], ["Tb", "1f", 0, 0.5, 0.5], ["Ho", "1g", 0.5, 0, 0.5], ["S", "2m", 0.2451, 0, 0.7287], ["S", "2n", 0.2596, 0.5, 0.2723]], "relaxed_in": "r²SCAN", "before_relaxation": {"source": "a calculated one from the Alexandria database", "space_group": "P2/m", "cell": {"a": 6.901, "b": 3.985, "c": 7.068, "beta": 108.96}, "sites": [["Na", "1a", 0, 0, 0], ["Na", "1e", 0.5, 0.5, 0], ["Tb", "1f", 0, 0.5, 0.5], ["Ho", "1g", 0.5, 0, 0.5], ["S", "2m", 0.2442, 0, 0.727], ["S", "2n", 0.2601, 0.5, 0.2739]]}}, "values": {"formation_energy_eV_per_atom": -2.147, "energy_above_hull_meV_per_atom": 0, "band_gap_eV": 2.65, "gap_is_direct": true, "least_direct_gap_eV": 2.65, "density_g_per_cm3": 4.58, "volume_Å3_per_atom": 22.58, "magnetic_order_without_4f_moments": "none", "dimensions_of_bonding": 3, "is_polar": false, "nearest_neighbours_Å": {"Ho–S": 2.73, "Tb–S": 2.75, "Na–S": 2.9}, "neighbours": {"Na1": "6 S at 2.92 Å [NaS₆ octahedron, angles 86 to 94°]", "Na2": "6 S (2 at 2.90 and 4 at 2.91 Å) [NaS₆ octahedron, angles 86 to 94°]", "Tb": "6 S (4 at 2.75 and 2 at 2.76 Å) [TbS₆ octahedron, angles 87 to 93°]", "Ho": "6 S (2 at 2.73 and 4 at 2.74 Å) [HoS₆ octahedron]", "S1": "1 Ho at 2.73 Å, 2 Tb at 2.75 Å and 3 Na (2 at 2.91 and 1 at 2.92 Å)", "S2": "2 Ho at 2.74 Å, 1 Tb at 2.76 Å and 3 Na (1 at 2.90 and 2 at 2.92 Å)"}, "shortest_distances_of_other_pairs_Å": {"Na–Na": 3.97, "Tb–Ho": 3.97, "Tb–Tb": 3.97, "Ho–Ho": 3.97}, "lowest_mixture_of_other_formulas": [{"formula": "NaHoS2", "space_group": "R-3m", "share_of_atoms": 0.5, "formation_energy_eV_per_atom": -2.152, "structure_is_from": "the Materials Project"}, {"formula": "NaTbS2", "space_group": "R-3m", "share_of_atoms": 0.5, "formation_energy_eV_per_atom": -2.143, "structure_is_from": "the Materials Project"}], "energy_above_that_mixture_meV_per_atom": 0}, "notes_on_the_results": {"notes": ["Through its 6 S, Na1 shares edges with 6 Na, 4 Tb and 2 Ho, and corners with 6 Ho. Through its 6 S, Na2 shares edges with 6 Na, 2 Tb and 4 Ho, and corners with 6 Tb. Through its 6 S, Tb shares edges with 6 Na, 2 Tb and 4 Ho, and corners with 6 Na. Through its 6 S, Ho shares edges with 6 Na, 4 Tb and 2 Ho, and corners with 6 Na.", "No moments survive from a start with parallel spins.", "The band gap is direct, at Γ. The conduction bands are as low at the zone-boundary point k = (0.5, 0.5, −0.5), to within 0.01 eV. Here k is in the reciprocal axes of the conventional cell."]}, "run_times": {"relaxation_and_ground_state": ["The learned potential PET-OMat, first guess at the structure, which DFT may not use (8 atoms): 7 s on 4 vCPUs (AMD EPYC).", "Our DFT code, r²SCAN single point, 2 runs (8 atoms): 13 s (240 k-points) and 14 s (54 k-points, spin-polarised) on 4 vCPUs (Intel Xeon).", "Our DFT code, r²SCAN relaxation (8 atoms, 54 k-points, 6 steps): 21 s on 4 vCPUs (Intel Xeon).", "Our DFT code, r²SCAN single point with band energies, 2 runs (8 atoms, 54 k-points): 6 s (bands at 18 k-points) and 14 s (bands at 127 k-points) on 4 vCPUs (Intel Xeon).", "Together these used 5.0 vCPU-minutes."]}}